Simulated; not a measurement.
{"formula": "CaTa2O6", "space_group": "Pm-3", "property": "Seebeck coefficient against doping and temperature", "of": {"carriers": "holes"}, "method": {"name": "Boltzmann equation at a constant relaxation time, on r²SCAN's bands with spin–orbit coupling", "program": "The DFT code and BoltzTraP2 26.3.1", "known_error": "In our only tests with gaps over 1 eV in r²SCAN, on three oxides and TiCoSb, whose gaps reach 2.2 eV, it fell short of all 14 measured coefficients, typically by a third."}, "notes": ["BoltzTraP2 interpolated the bands from 59 k-points that symmetry leaves distinct, and misses further points near the edges by about 2 meV.", "Each mass is that of one parabolic band with as many holes and the same conductivity or Seebeck coefficient.", "While one sign of carrier conducts, the coefficient depends on how the relaxation time changes with energy, and not on its length. The second set of values has scattering in proportion to the density of states, which in doped crystals missed measurements by more, nearly always falling short, and sometimes had the wrong sign.", "Doping only moves the Fermi level in the static crystal's bands, which is crude at 10²¹ per cm³. Phonon drag and polarons are left out, and whether the crystal can be so doped or so heated isn't calculated.", "The remaining notes are on the crystal's structure and ground state.", "A real form can lie above another if it is made at high pressure or temperature. DFT can also misrank two forms, as r²SCAN puts rutile above anatase, and hcp Co above bcc.", "The gap in r²SCAN is typically 20 to 30% too narrow, by our tests.", "With spin–orbit coupling a gap in r²SCAN is usually too narrow, so it needn't be nearer the real one than the gap without."], "caution": "Some of these results are doubtful; see the notes after them.", "values": {"net_doping_per_cm3": [1e+18, 1e+19, 1e+20, 1e+21], "seebeck_coefficient_microvolt_per_K": {"300 K": [750, 552, 355, 166], "600 K": [828, 630, 432, 236], "900 K": [864, 666, 467, 270]}, "seebeck_coefficient_with_scattering_by_density_of_states_microvolt_per_K": {"300 K": [692, 493, 298, 118], "600 K": [785, 586, 389, 198], "900 K": [843, 645, 447, 254]}, "conductivity_over_relaxation_time_1e18_per_ohm_m_s": {"300 K": [0.0065, 0.065, 0.65, 6.2], "600 K": [0.0052, 0.051, 0.51, 4.9], "900 K": [0.0042, 0.042, 0.42, 4.0]}, "fermi_level_below_the_valence_band_top_eV": {"300 K": [-0.16, -0.1, -0.04, 0.03], "600 K": [-0.38, -0.26, -0.14, -0.01], "900 K": [-0.62, -0.44, -0.26, -0.08]}, "conductivity_mass_in_electron_masses": {"300 K": [4.4, 4.4, 4.4, 4.5], "600 K": [5.5, 5.5, 5.5, 5.8], "900 K": [6.7, 6.7, 6.7, 7.0]}, "seebeck_mass_in_electron_masses": {"300 K": [7.3, 7.3, 7.3, 7.1], "600 K": [6.7, 6.7, 6.7, 6.5], "900 K": [5.9, 5.9, 5.9, 5.7]}, "highest_power_factor_over_relaxation_time_1e10_W_per_m_K2_s": {"300 K": 17, "600 K": 27, "900 K": 29}, "doping_at_that_power_factor_per_cm3": {"300 K": 1e+21, "600 K": 1e+21, "900 K": 1e+21}, "seebeck_coefficient_at_that_power_factor_microvolt_per_K": {"300 K": 166, "600 K": 236, "900 K": 270}, "gap_of_these_bands_eV": 2.86}, "structure": {"cell": {"a": 7.781}, "sites": [["Ca", "1a", 0, 0, 0], ["Ca", "3c", 0, 0.5, 0.5], ["Ta", "8i", 0.2508, 0.2508, 0.2508], ["O", "12j", 0, 0.2226, 0.2747], ["O", "12k", 0.5, 0.2895, 0.2173]], "relaxed_in": "r²SCAN", "starting_structure": "a calculated one from the Materials Project"}, "ground_state": {"method": "r²SCAN", "program": "dft", "energy_above_hull_meV_per_atom": 87, "magnetic_order": "none"}, "notes_on_the_results": {"notes": ["The bands have a gap of 2.86 eV, against a gap of 3.00 eV without spin–orbit coupling.", "Within 0.3 eV of their top, the valence bands have maxima at Γ (one valley, shared by 2 bands), at Γ (one valley, 0.01 eV lower), at X (3 valleys, 0.07 eV lower), at a point near k = (0.23, 0, 0) (one valley, 0.12 eV lower) and further off at other points. Here k is in the reciprocal axes of the conventional cell. Valleys with a barrier of under 15 meV between them count as one.", "The highest power factor is sought among the dopings of 10¹⁷ to 10²¹ per cm³ that give the coefficient the carriers' own sign, and leave the Fermi level within 0.5 eV of the gap. At 300, 600 and 900 K it is still rising at one of those limits.", "The remaining notes are on the crystal's structure and ground state.", "The crystal lies 87 meV per atom above another structure of this formula, a measured one (COD 9012587) in space group Pnma.", "The ground state's band edges weren't searched for again with spin–orbit coupling, so its gap with that may be too wide."]}, "run_times": {"this_property": ["r²SCAN+SOC single point with band energies, 3 runs (36 atoms, 3×3×3 k-mesh): from 26 s (bands at 11 k-points) to 73 s (bands at 48 k-points) on 16 vCPUs (AMD EPYC), summing to 2.4 min.", "BoltzTraP2, band interpolation and Boltzmann transport (36 atoms, 27 bands, 59 irreducible k-points): 6 s on 4 vCPUs (AMD EPYC).", "BoltzTraP2, band interpolation and search for valleys (36 atoms, 27 bands, 59 irreducible k-points): 3 s on 4 vCPUs (AMD EPYC).", "Together these used 38 vCPU-minutes."]}}